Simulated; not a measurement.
{"formula": "Ba2Al4Ge3Si", "space_group": "P-4m2", "property": "relaxed structure and formation energy", "method": {"name": "r²SCAN", "program": "dft", "known_error": "On alloys and other crystals with few anions or none in our tests, it missed measured formation enthalpies by 0.05 eV per atom and volumes by 1.5% on average. Its competing phases and elements may have used any of our builds. Put on one zero, their energies agreed within 0.13 meV per atom in nine of ten, but about one magnetic run in fifty ended in another state."}, "notes": ["A learned potential took the relaxation's first steps, and DFT finished it. No distortion of lower symmetry was looked for, except any that an order of spins or orbitals brings, so the crystal may be unstable against one.", "The hull is built from a list of measured and predicted phases of these elements, in the same method. Most of those were relaxed by a learned potential and then loosely by DFT, which in a few left the potential's cell as it was.", "The states at the Fermi level are averaged over about 0.1 eV.", "A label such as Al1 counts that element's sites, in the structure's order.", "The formation energy is relative to bcc Ba, fcc Al, diamond Ge and diamond Si.", "Our list of phases has no other structure of this formula, so none was compared."], "values": {"formation_energy_eV_per_atom": -0.335, "energy_above_hull_meV_per_atom": 129, "cohesive_energy_eV_per_atom": 3.81, "band_gap_eV": 0.0, "states_at_fermi_level_per_eV_per_atom": 0.35, "unenhanced_sommerfeld_coefficient_mJ_per_K2_per_mol_of_atoms": 0.83, "density_g_per_cm3": 4.57, "volume_Å3_per_atom": 22.82, "magnetic_order": "none", "dimensions_of_bonding": 3, "is_polar": false, "nearest_neighbours_Å": {"Al–Ge": 2.63, "Al–Si": 2.63, "Ba–Ge": 3.4}, "neighbours": {"Ba": "6 Ge (2 at 3.40 and 4 at 3.63 Å), 2 Si at 3.40 Å and 9 Al (4 at 3.53, 1 at 3.54 and 4 at 3.61 Å) [1 more Ge at 3.86 Å]", "Al1 and Al2": "4 Ge at 2.69 Å, 4 Al at 3.37 Å and 4 Ba at 3.53 Å", "Al3": "3 Ge (2 at 2.63 and 1 at 2.67 Å), 2 Si at 2.63 Å and 5 Ba (1 at 3.54 and 4 at 3.61 Å)", "Ge1": "4 Al at 2.63 Å, 4 Si at 3.37 Å and 4 Ba at 3.40 Å", "Ge2": "5 Al (1 at 2.67 and 4 at 2.69 Å) and 4 Ba at 3.63 Å [1 more Ba at 3.86 Å]", "Si": "4 Al at 2.63 Å, 4 Ge at 3.37 Å and 4 Ba at 3.40 Å"}, "lowest_mixture_of_other_formulas": [{"formula": "BaAl2Ge2", "space_group": "Pnma", "share_of_atoms": 0.75, "formation_energy_eV_per_atom": -0.495, "structure_is_from": "the Materials Project"}, {"formula": "BaAl2Si2", "space_group": "Pnma", "share_of_atoms": 0.25, "formation_energy_eV_per_atom": -0.369, "structure_is_from": "the Materials Project"}], "energy_above_that_mixture_meV_per_atom": 129}, "structure": {"cell": {"a": 4.76, "c": 10.072}, "sites": [["Ba", "2g", 0, 0.5, 0.2591], ["Al", "1a", 0, 0, 0], ["Al", "1b", 0.5, 0.5, 0], ["Al", "2g", 0, 0.5, 0.6109], ["Ge", "1c", 0.5, 0.5, 0.5], ["Ge", "2g", 0, 0.5, 0.876], ["Si", "1d", 0, 0, 0.5]], "relaxed_in": "r²SCAN", "before_relaxation": {"source": "a calculated one from the Alexandria database", "space_group": "P-4m2", "cell": {"a": 4.78, "c": 10.143}, "sites": [["Ba", "2g", 0, 0.5, 0.2565], ["Al", "1a", 0, 0, 0], ["Al", "1b", 0.5, 0.5, 0], ["Al", "2g", 0, 0.5, 0.6119], ["Ge", "1c", 0.5, 0.5, 0.5], ["Ge", "2g", 0, 0.5, 0.8772], ["Si", "1d", 0, 0, 0.5]]}}, "notes_on_the_results": {"notes": ["No lower state came from starting with parallel or opposed spins."]}, "run_times": {"relaxation_and_ground_state": ["The learned potential PET-MAD, first guess at the structure, which DFT may not use (10 atoms): 16 s on 4 vCPUs (AMD EPYC).", "r²SCAN single point, 6 runs (10 atoms): from 12 s (144 k-points, light settings) to 22 s (144 k-points, spin-polarised, light settings) on 4 vCPUs (AMD EPYC), summing to 1.8 min.", "r²SCAN single point, 2 runs (20 atoms, 72 k-points, spin-polarised, light settings): 12 to 16 s each on 16 vCPUs (AMD EPYC).", "r²SCAN relaxation (10 atoms, 192 k-points, 6 steps): 9 s on 16 vCPUs (AMD EPYC).", "r²SCAN single point with band energies (10 atoms, 192 k-points, bands at 121 k-points): 10 s on 16 vCPUs (AMD EPYC).", "Together these used 21 vCPU-minutes."]}}